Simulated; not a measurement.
{"formula": "ScMg3Zn4", "space_group": "I4/mmm", "property": "electric field gradients and quadrupole couplings", "method": {"name": "r²SCAN", "program": "dft", "known_error": "In our tests on 74 crystals, 83 quadrupole couplings of various elements lay typically 10% from the measured ones, and within 25% four times in five, though small ones can be far off."}, "notes": ["The gradients are for atoms at rest. Vzz is the tensor's principal value of largest size. A coupling is the size of eQVzz/h, for the isotope's tabulated quadrupole moment Q (Stone, IAEA, INDC(NDS)-0833, 2021). A site's number counts its element's sites in the structure's order."], "caution": "Some of these results are doubtful; see the notes after them.", "values": {"sites": {"Sc": {"Vzz_1e21_V_per_m2": -0.58, "asymmetry": 0.0, "Vzz_axis": "along c", "isotope": "45Sc", "quadrupole_coupling_size_MHz": 3.07, "highest_NQR_line_MHz": 0.659}, "Mg1": {"Vzz_1e21_V_per_m2": 1.01, "asymmetry": 0.0, "isotope": "25Mg", "quadrupole_coupling_size_MHz": 4.88, "highest_NQR_line_MHz": 1.46}, "Mg2": {"Vzz_1e21_V_per_m2": -0.27, "asymmetry": 0.0, "isotope": "25Mg", "quadrupole_coupling_size_MHz": 1.29, "highest_NQR_line_MHz": 0.386}, "Zn": {"Vzz_1e21_V_per_m2": -1.38, "asymmetry": 0.12, "isotope": "67Zn", "quadrupole_coupling_size_MHz": 4.06, "highest_NQR_line_MHz": 1.21}}}, "structure": {"cell": {"a": 4.626, "c": 13.106}, "sites": [["Sc", "2a", 0, 0, 0], ["Mg", "2b", 0, 0, 0.5], ["Mg", "4e", 0, 0, 0.2484], ["Zn", "8g", 0, 0.5, 0.1245]], "relaxed_in": "r²SCAN", "starting_structure": "a calculated one from the Alexandria database"}, "ground_state": {"method": "r²SCAN", "program": "dft", "energy_above_hull_meV_per_atom": 49, "magnetic_order": "none"}, "notes_on_the_results": {"notes": ["At Sc, a coarser mesh of k-points changes the gradient by 7%.", "At Mg1, Mg2 and Zn, a coarser mesh of k-points may change the gradient by up to a quarter, or by 0.04 × 10²¹ V/m² where it is small."]}, "run_times": {"this_property": ["r²SCAN single point with electric field gradients (8 atoms, 3,087 k-points): 9 s on 16 vCPUs (AMD EPYC).", "r²SCAN single point with electric field gradients (8 atoms, 1,600 k-points): 18 s on 4 vCPUs (AMD EPYC).", "Together these used 3.6 vCPU-minutes."]}}